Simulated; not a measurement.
{"film": "amorphous In₂O₃ (in cells of 150 atoms)", "defect": "one H in an oxygen vacancy", "series": "Single H atoms in oxygen vacancies in amorphous In₂O₃ (in cells of 150 atoms), from site to site", "method": "Plane-wave PAW DFT in our DFT code, at the one k-point (¼, ¼, ¼) and at the film's own fixed lattice. r²SCAN found the structures, with the middle of a smooth cutoff at 330 eV in the searches and then at 540 eV. HSE06, DD-PBE0 and HISS are single points at those structures, at 510 eV. DD-PBE0 has 1/ε∞ = 0.238 of exact exchange, by the film's calculated ε∞, and HISS is a double range-separated hybrid. An even number of electrons was relaxed without spin, and then tested for a lower magnetic state in r²SCAN, but in the hybrids only at saddles with a narrow gap. \"HSE06, relaxed\" is no single point, but has each structure converged again in HSE06. At each charge DFT relaxed starting structures about the site, and for a full shell that stayed there a learned potential proposed more. The lowest form at the site was taken, which needn't be the lowest in the cell. Where hops were searched, it then settled, step by step, into any lower minimum that it reaches with its electrons kept, either over less than 0.2 eV or, if that minimum is no hop away, by a way no higher than its lowest hop. Values are for the settled form unless they say otherwise. Only forms with the H on metal were searched, and a hydroxyl beside trapped electrons may lie lower, as one did by 1.1 eV in r²SCAN in a cell of amorphous SnO₂. Further electrons count as the defect's if a metal within 4.2 Å of the H has a good share of them, so their trap may be a new bond beside it. Some starts at −1 moved metals, an O or the H by 1 to 3 Å to make room for one, and how fast such a form arises is unknown. The learned potential followed up only the first round of those starts, and only where that gave a new or lower form. A formation energy has the Fermi level at the conduction edge, counts O from ½O₂ and H from ½H₂ at rest, and has Kumagai and Oba's correction for a charge's images. A level (q/q′) is the Fermi level at which those charges tie. Levels are counted from the same method's conduction edge in the perfect cell, with its atoms at rest, so a negative one is in the gap and a positive one in the band. That edge is at Γ, from a 2×2×2 mesh. Electrons that spread over more than a quarter of the atoms are the band's, and give no value. Atoms' shares and charges, lengths and harmonic wavenumbers are r²SCAN's. A free energy adds the ideal gas and three modes for each atom that comes or goes, and no other change in the film's vibrations or edges. To see whether the glass itself had relaxed, each full shell's form was undone, with any missing O put back in the best of up to 25 holes. A form one hop away wasn't, and may include such a gain. It's the end of one of the lowest few hops, and others may end lower. A metal counts as bonded to O and to H within 2.65 and 2.45 Å for In. A bond to O is broken or made if it passes that by 0.15 Å on both sides. Coordinates are in Å from the O, the vacant site, the H or the middle of two H.", "film's_making": "The film is modelled by 6 cubic and periodic cells of 150 atoms, with no surface and no hydrogen of their own. They're fully oxidised (In at +3), so no cation dopes them, and they have no carriers. A learned potential cooled each from a melt, at 30 K/ps from 1,900 to 700 K, at no pressure. 6 more of this film's cells were dropped for beginning to crystallise. r²SCAN relaxed the cells to zero pressure, though a cube keeps a shear stress, mostly of 1 to 2 GPa, and aged them: it put a vacancy (neutral, and +2) or a proton at each O, or a hydride beside each metal atom, relaxed, undid that and relaxed again, and kept forms that were over 0.04 eV lower with no O–O or metal–metal bond. A wider search can still find lower ones. A sputtered or ALD film isn't made so, and its structure may differ.", "known_errors": "A random sample of defects was repeated, across some tens of amorphous oxides of In or Sn with various other cations. At the same structures, 34 r²SCAN levels differed in VASP by 0.03 eV, and 70 formation energies by 0.05 (root mean squares; 2 and 4% of the gap). From each method's conduction edge, 136 levels lay on average 0.53 eV higher in r²SCAN than in the RPA with G₀W₀'s edge, and 0.38 higher in HSE06 (20 and 14% of G₀W₀'s gap). DD-PBE0's and HISS's differed from the RPA's by 2 and 4% of it (root mean squares), though their gaps are 19 and 23% wider. None of those was a one-electron level, or that of a hydroxyl's own search. The following tests are of the same methods in amorphous In–Ga–Zn oxides, and not in this film. At 34 sites r²SCAN's search was repeated with twice the effort and another seed. Of their 60 forms, 49 kept their energy within 0.05 eV. Seven came out lower, by up to 0.4 eV (about 30% of r²SCAN's gap), and four higher, by up to 0.75. Forms in five compositions were relaxed again in cells eight times as large, in r²SCAN at the lower cutoff and with no new search. Some bare vacancies then gave their electrons to the band, and fell by 0.4 to 1.5 eV (30% of r²SCAN's gap or more), so the small cell can hold forms that a film wouldn't. They were all three neutral ones whose filled level lay within 0.3 eV of the conduction edge, three of 13 from there to 0.7, and seven of nine at +1 within 0.6, but none of 13 deeper forms. With electrons kept at the defect, 39 levels moved by 0.05 eV (root mean square; 4% of that gap), and 81 formation energies by 0.06, but 20 others, in which more than five atoms move over 0.5 Å, by 0.18 (15%). Those tests were made before starts that rearrange the film were added at −1. With about twice the starts, that form's energy then stayed within 0.05 eV at 11 of 16 sites, fell at two, by up to 0.7 eV (about half of r²SCAN's gap), and rose at three, by up to 0.5. In cells eight times as large, 20 forms with two electrons trapped beside one H were relaxed again too. Five of the nine whose filled level lay over r²SCAN's conduction edge or within 0.3 eV of it gave them to the band, but none of 11 deeper ones. With their electrons kept, their levels moved by 0.05 eV (root mean square; 3% of r²SCAN's gap).", "lab_check": "Nothing that this method gives for defects in this film has been checked against measurements. Against six measured amorphous oxides with Sn or Mg, HSE06's gaps were on average 31% too narrow, and HISS's and DD-PBE0's 12 and 15% off (root mean squares). What follows is of the same method in oxides of In, Ga and Zn alone. We found no measured thermodynamic level or formation energy of this defect in an amorphous film, so those and their trends with composition are unchecked. In crystalline ZnO, r²SCAN makes H on an O site a shallow donor, as is observed. Five of hydrogen's harmonic wavenumbers in crystalline ZnO and In₂O₃ were 5.3% from measured ones in r²SCAN (root mean square, with the stretches' anharmonicity taken out), which just misses our bar of 5%. This defect's two were 8% low and 5% high. HSE06's gap of amorphous InGaZnO₄ is 21% under measured ones, and DD-PBE0's and HISS's are 8 to 9% over.", "cell": {"atoms": "In60 O90", "side_Å": 12.49, "film's_density_g/cm³": 7.01}, "site": "cell 1, site 113 (In4), an O that was chosen at random, apart from its cell's others", "that_O_in_the_perfect_film": {"its_metals_(and_how_many_O_each_has)": "In at 2.15 Å (5 O), In at 2.15 Å (5 O), In at 2.19 Å (6 O), In at 2.48 Å (6 O)", "Bader_charge_e": -1.27, "electron's_potential_energy_over_the_mean_at_O_eV": -0.21, "atoms_within_3.5_Å_xyz": "O 0.00 0.00 0.00; In -0.65 0.91 1.84; In -1.79 -0.43 -1.12; In 1.21 -1.66 0.74; In 1.08 1.33 -1.80; O -1.09 1.35 -2.07; O 1.07 -0.13 2.62; O 1.18 -0.67 -2.58; O 3.07 -0.04 0.29; O -1.17 2.85 0.79; O 0.71 -3.07 -0.76; O -0.10 -2.41 2.17; O -2.62 0.40 2.01; O -2.75 -2.03 -0.16"}, "cell's_gap_eV": {"r²SCAN": 0.83, "HSE06": 1.78, "DD-PBE0": 2.35, "HISS": 2.74, "HSE06, relaxed": 1.85}, "calculated_static_permittivity_in_the_correction": 16.6, "charges": [{"charge": "+1", "starting_structures": "28", "hydrogen_is": "H on metal", "hydrogen": [{"nearest_O_Å": 2.62, "its_metals": "In at 1.88 Å (5 O), In at 2.15 Å (5 O)", "Bader_charge_e": -0.44}], "has_settled_at_another_O_site": {"its_metals_(and_how_many_O_each_has)": "In at 2.05 Å (5 O), In at 2.08 Å (6 O), In at 2.27 Å (6 O)", "Bader_charge_e": -1.29, "electron's_potential_energy_over_the_mean_at_O_eV": 0.8}, "from_the_chosen_site_Å": 1.08, "film's_change": {"furthest_move": "O by 1.98 Å", "move_over_0.5_Å": "2 O", "bonds_broken": "4 In–O", "bonds_made": "3 In–O"}, "atoms_within_3.5_Å_xyz": "H 0.00 0.00 0.00; In -1.11 -0.12 1.51; In 0.65 0.45 -2.00; O -1.22 -2.30 0.33; O 2.36 -1.16 0.05; O -1.55 0.25 -2.16; O -1.72 2.01 0.50; O 0.52 -1.40 2.33; In 0.83 -2.68 0.32; O 1.42 1.84 1.65; O 0.85 2.40 -1.34; In 2.23 -0.16 2.01; In -2.44 -1.50 -1.31; O 0.76 -1.59 -2.71; In 0.03 3.29 0.35", "H's_wavenumbers_cm⁻¹": [1237, 814, 693], "formation_energy_eV": {"r²SCAN": 2.31, "HSE06": 2.14, "DD-PBE0": 2.4, "HISS": 2.76, "HSE06, relaxed": 2.19}, "of_which_the_images'_correction_in_r²SCAN_eV": 0.09, "a_lower_form_one_hop_away": {"hop": "from H on metal to a hydroxyl", "barrier_in_r²SCAN_eV": 1.87, "formation_energy_eV": {"r²SCAN": 2.15, "HSE06": 1.95, "DD-PBE0": 2.21, "HISS": 2.75, "HSE06, relaxed": 1.99}}, "formation_energy_at_the_chosen_site,_before_it_settles_eV": {"r²SCAN": 2.71, "HSE06": 2.52, "DD-PBE0": 2.79, "HISS": 3.07, "HSE06, relaxed": 2.56}, "to_add_for_a_free_energy_eV": {"for its O, against 0.2 bar of O₂": {"100 °C": -0.38}, "for its H, against 0.05 bar of H₂": {"100 °C": 0.29}, "note": "Those two gases can't be in equilibrium together. In H₂, water sets a far lower potential for O, which wasn't calculated."}}, {"charge": "0", "starting_structures": "1, of which 1 gave electrons to the conduction band", "no_form": "r²SCAN found none here, and the hybrids weren't tried."}, {"charge": "−1", "starting_structures": "53, of which 53 gave electrons to the conduction band", "no_form": "r²SCAN found none here, and the hybrids weren't tried."}], "level_(+1/−1)_from_the_conduction_edge_eV": "None was found: in r²SCAN no starting structure held further electrons at the defect while that stayed at its site, so there it's a shallow donor.", "formation_energy_of_this_site's_vacancy_with_no_H,_before_any_settling_elsewhere,_by_charge_eV": {"+2": {"r²SCAN": 2.54, "HSE06": 2.47, "DD-PBE0": 3.0, "HISS": 3.6, "HSE06, relaxed": 2.57}, "0": {"r²SCAN": 3.71, "HSE06": 3.4, "DD-PBE0": 3.42, "HISS": 3.84, "HSE06, relaxed": 3.39}}, "energy_of_filling_it_from_H₂,_for_each_H,_with_electrons_at_the_conduction_edge_eV": {"from charge 0 to +1": {"r²SCAN": -1.0, "HSE06": -0.88, "DD-PBE0": -0.63, "HISS": -0.77, "HSE06, relaxed": -0.83}, "from charge +2 to +1": {"r²SCAN": 0.17, "HSE06": 0.05, "DD-PBE0": -0.21, "HISS": -0.54, "HSE06, relaxed": 0.0}}, "notes": ["At charge +1, it settled outside the places or the bonding that were searched, and the values are for where it went."], "note_on_the_runs": "A run of rough relaxations has up to four, with the time of all and the steps of the longest.", "run_times": ["rough r²SCAN relaxations of a search, in our DFT code, 27 runs (150 atoms): 38 to 1,528 s each on 4 vCPUs (AMD EPYC, Intel Xeon).", "relaxations with a learned potential, and not DFT (150 atoms): 6 s on one shared H100.", "r²SCAN relaxation and single point, in our DFT code, 4 runs (150 atoms): 167 to 396 s each on 8 vCPUs (AMD EPYC, Intel Xeon).", "single points in HSE06, DD-PBE0, HISS, with the search for lower states, in our DFT code, 3 runs (150 atoms): 36 to 77 s each on one H100.", "HSE06 relaxation and single point, in our DFT code, 3 runs (150 atoms): 25 to 37 s each on one H100.", "r²SCAN force constants by finite differences, in our DFT code, 2 runs (150 atoms): 171 to 174 s each on 8 vCPUs (AMD EPYC).", "the molecule O₂ in each method, in our DFT code (2 atoms): 202 s on 8 vCPUs (AMD EPYC).", "the molecule H₂ in each method, in our DFT code (2 atoms): 105 s on 8 vCPUs (AMD EPYC).", "single points in r²SCAN, HSE06, DD-PBE0, HISS, with the search for lower states, in our DFT code (150 atoms): 1,943 s on 32 vCPUs (AMD EPYC).", "single points in HSE06, with the search for lower states, in our DFT code (150 atoms): 764 s on 32 vCPUs (AMD EPYC)."]}